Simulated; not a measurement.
{"formula": "BaSr4Ca8", "space_group": "C2/m", "property": "Bader charges", "method": {"name": "r²SCAN, with Bader's analysis of the density", "program": "our DFT code", "known_error": "In our tests on over 100 crystals, our DFT code's and VASP's mean charges of an element differed by 0.01 e in the median, and by about 0.3 e at most, in perchlorates, where our DFT code's match a calculation with all the electrons."}, "notes": ["Sites are numbered by element in the order of the structure's list, and are given only where an element's atoms differ by 0.05 e or more.", "A Bader charge is not an oxidation state: in a salt it's usually smaller, and in an alloy it also counts how the atoms share the space.", "Our own script averages the atoms' charges, and gives any maximum of the density on a bond between two like atoms of a non-metal or metalloid to those atoms.", "Electrons between the atoms, as in an electride, count as an atom's unless the density has a maximum there."], "structure": {"cell": {"a": 12.901, "b": 5.794, "c": 16.991, "beta": 93.86}, "sites": [["Ba", "2a", 0, 0, 0], ["Sr", "4i", 0.154, 0, 0.5396], ["Sr", "4i", 0.3772, 0, 0.8409], ["Ca", "4i", 0.0724, 0, 0.7627], ["Ca", "4i", 0.2326, 0, 0.3075], ["Ca", "4i", 0.3108, 0, 0.083], ["Ca", "4i", 0.4631, 0, 0.616]], "relaxed_in": "r²SCAN", "starting_structure": "a calculated one from the Alexandria database"}, "values": {"mean_charges_e": {"Ba": 0.57, "Sr": 0.79, "Ca": -0.46}, "charges_of_unlike_sites_e": {"Sr1": 0.75, "Sr2": 0.82, "Ca1": -0.5, "Ca2": -0.12, "Ca3": -0.6, "Ca4": -0.63}, "mean_basin_volumes_Å3": {"Ba": 45.0, "Sr": 35.1, "Ca": 56.0}}, "ground_state": {"method": "r²SCAN", "program": "our DFT code", "energy_above_hull_meV_per_atom": 31, "magnetic_order": "none"}, "run_times": {"this_property": ["Our DFT code, r²SCAN single point with Bader charges (13 atoms, 160 k-points): 18 s on 16 vCPUs (AMD EPYC)."]}}